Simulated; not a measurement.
{"material": "amorphous Ge₀.₉Ta₀.₁O₂.₀₅ on GaN", "family": "amorphous insulators on GaN and silicon carbide", "design": {"channel": "GaN", "host": "Ge", "guest": "Ta", "share": 0.1, "nitrogen": 0}, "what": "one periodic stack of amorphous Ge₀.₉Ta₀.₁O₂.₀₅ and GaN(0001), with two interfaces", "formula": "Ga120Ta4Ge35H18N120O89", "method": "Quenched from the melt with the learned potential PET-MAD, and partly relaxed in r²SCAN with the channel's inner planes held. The barriers use this stack's line-up, HSE06 edges for the channel, and dielectric-dependent PBE0 edges for the vibrating glass. The channel is two mirrored halves, whose backs are capped with hydrogen and face each other across a gap.", "check_against_measurements": {"summary": "Barriers for holes were compared with 18 photoemission values from three groups, mostly of simple oxides on GaN. A change of insulator within one group's values was 0.63 eV off, against 1.03 eV for predicting no change, but among the metal oxides alone it was hardly better than predicting no change. Barriers for electrons failed the same check (1.6 eV off, no better than no change), and oxynitrides, the interface's own dipole and the other properties are unchecked.", "properties": {"barrier for holes": {"bar": "missed, with an error in a change of 0.63 eV, where 0.5 was allowed and predicting no change gives 1.03", "least_change_taken_as_resolved": "0.65 eV"}}, "failed": {"barrier for electrons": "an error in a change of 1.63 eV, against a bar of 0.50 and 1.60 for predicting no change"}}, "known_limit": "Against 12 measured cases on GaN and SiC, ten of this method's conduction edges were within about 0.8 eV, as often high as low. MgO's was about 3 eV too low, and that of an oxide of Al and Ti 1.5 eV too high. So a change in the barrier for electrons between insulators was no better than predicting none.", "caveats": ["By our own rule, a cell is partly crystallised if its cations' strongest Bragg peak is over half a perfect crystal's. Glassy ones have 0.15 to 0.4 of it, and some lie between.", "The hybrid's gaps of these glasses can miss those of real films by about 2 eV either way. Silica's is 9.9 eV against a measured 8.9 (Afanas'ev and Stesmans, 2000), and MgO's barriers on GaN are 2.3 eV for holes and 0.1 for electrons, against a measured 1.2 and 2.8 (Supardan and colleagues, 2019)."], "quench_ps": 13.8, "partly_crystallised": false, "strongest_bragg_peak_of_the_cations": 0.242, "barriers_ev": {"electrons": 0.608, "holes": 2.873}, "r2scan_gap_at_one_k_point_ev": 1.594, "largest_force_left_ev_angstrom": 0.073, "structure_from_learned_potential": {"lattice_angstrom": [[9.567, 5.524, 0.0], [-9.567, 5.524, 0.0], [0.0, 0.0, 49.93]], "sites_fractional": [["Ga", 0.9997, 0.4982, 0.5618], ["Ga", 0.1721, 0.8362, 0.5632], ["Ga", 0.0007, 0.0002, 0.5616], ["Ga", 0.1639, 0.3319, 0.562], ["Ga", 0.3353, 0.6683, 0.5633], ["Ga", 0.3312, 0.1696, 0.5618], ["Ga", 0.4977, 0.5025, 0.5645], ["Ga", 0.6654, 0.8353, 0.5622], ["Ga", 0.4983, 0.9997, 0.5629], ["Ga", 0.6664, 0.3333, 0.556], ["Ga", 0.8371, 0.6713, 0.5625], ["Ga", 0.838, 0.1694, 0.5641], ["N", 0.1667, 0.6665, 0.5499], ["N", 0.3352, 0.0047, 0.5495], ["N", 0.1647, 0.1667, 0.5484], ["N", 0.3322, 0.4991, 0.5496], ["N", 0.4987, 0.8347, 0.5485], ["N", 0.502, 0.3389, 0.549], ["N", 0.6694, 0.6684, 0.5504], ["N", 0.8347, 0.0013, 0.5492], ["N", 0.6679, 0.1673, 0.5491], ["N", 0.8322, 0.5038, 0.5489], ["N", 0.0033, 0.8321, 0.5493], ["N", 0.9968, 0.3328, 0.5484], ["Ga", 0.1674, 0.6669, 0.5107], ["Ga", 0.3338, 0.0006, 0.5104], ["Ga", 0.1659, 0.1668, 0.51], ["Ga", 0.333, 0.5, 0.5107], ["Ga", 0.4996, 0.8331, 0.5102], ["Ga", 0.4989, 0.3346, 0.5097], ["Ga", 0.6669, 0.6669, 0.5108], ["Ga", 0.8336, 0.0003, 0.5105], ["Ga", 0.6672, 0.1649, 0.5098], ["Ga", 0.8347, 0.5021, 0.5095], ["Ga", 0.0009, 0.8333, 0.5103], ["Ga", 0.9992, 0.3325, 0.5101], ["N", 0.0, 0.5, 0.4971], ["N", 0.1667, 0.8333, 0.4971], ["N", 0.0, 0.0, 0.4971], ["N", 0.1667, 0.3333, 0.4971], ["N", 0.3333, 0.6667, 0.4971], ["N", 0.3333, 0.1667, 0.4971], ["N", 0.5, 0.5, 0.4971], ["N", 0.6667, 0.8333, 0.4971], ["N", 0.5, 0.0, 0.4971], ["N", 0.6667, 0.3333, 0.4971], ["N", 0.8333, 0.6667, 0.4971], ["N", 0.8333, 0.1667, 0.4971], ["Ga", 0.0, 0.5, 0.4579], ["Ga", 0.1667, 0.8333, 0.4579], ["Ga", 0.0, 0.0, 0.4579], ["Ga", 0.1667, 0.3333, 0.4579], ["Ga", 0.3333, 0.6667, 0.4579], ["Ga", 0.3333, 0.1667, 0.4579], ["Ga", 0.5, 0.5, 0.4579], ["Ga", 0.6667, 0.8333, 0.4579], ["Ga", 0.5, 0.0, 0.4579], ["Ga", 0.6667, 0.3333, 0.4579], ["Ga", 0.8333, 0.6667, 0.4579], ["Ga", 0.8333, 0.1667, 0.4579], ["N", 0.1667, 0.6667, 0.4451], ["N", 0.3333, 1.0, 0.4451], ["N", 0.1667, 0.1667, 0.4451], ["N", 0.3333, 0.5, 0.4451], ["N", 0.5, 0.8333, 0.4451], ["N", 0.5, 0.3333, 0.4451], ["N", 0.6667, 0.6667, 0.4451], ["N", 0.8333, 1.0, 0.4451], ["N", 0.6667, 0.1667, 0.4451], ["N", 0.8333, 0.5, 0.4451], ["N", 0.0, 0.8333, 0.4451], ["N", 1.0, 0.3333, 0.4451], ["Ga", 0.1667, 0.6667, 0.4059], ["Ga", 0.3333, 1.0, 0.4059], ["Ga", 0.1667, 0.1667, 0.4059], ["Ga", 0.3333, 0.5, 0.4059], ["Ga", 0.5, 0.8333, 0.4059], ["Ga", 0.5, 0.3333, 0.4059], ["Ga", 0.6667, 0.6667, 0.4059], ["Ga", 0.8333, 1.0, 0.4059], ["Ga", 0.6667, 0.1667, 0.4059], ["Ga", 0.8333, 0.5, 0.4059], ["Ga", 0.0, 0.8333, 0.4059], ["Ga", 1.0, 0.3333, 0.4059], ["N", 0.0, 0.5, 0.3931], ["N", 0.1667, 0.8333, 0.3931], ["N", 0.0, 0.0, 0.3931], ["N", 0.1667, 0.3333, 0.3931], ["N", 0.3333, 0.6667, 0.3931], ["N", 0.3333, 0.1667, 0.3931], ["N", 0.5, 0.5, 0.3931], ["N", 0.6667, 0.8333, 0.3931], ["N", 0.5, 0.0, 0.3931], ["N", 0.6667, 0.3333, 0.3931], ["N", 0.8333, 0.6667, 0.3931], ["N", 0.8333, 0.1667, 0.3931], ["Ga", 0.0, 0.5, 0.3539], ["Ga", 0.1667, 0.8333, 0.3539], ["Ga", 0.0, 0.0, 0.3539], ["Ga", 0.1667, 0.3333, 0.3539], ["Ga", 0.3333, 0.6667, 0.3539], ["Ga", 0.3333, 0.1667, 0.3539], ["Ga", 0.5, 0.5, 0.3539], ["Ga", 0.6667, 0.8333, 0.3539], ["Ga", 0.5, 0.0, 0.3539], ["Ga", 0.6667, 0.3333, 0.3539], ["Ga", 0.8333, 0.6667, 0.3539], ["Ga", 0.8333, 0.1667, 0.3539], ["N", 0.1667, 0.6667, 0.3411], ["N", 0.3333, 1.0, 0.3411], ["N", 0.1667, 0.1667, 0.3411], ["N", 0.3333, 0.5, 0.3411], ["N", 0.5, 0.8333, 0.3411], ["N", 0.5, 0.3333, 0.3411], ["N", 0.6667, 0.6667, 0.3411], ["N", 0.8333, 1.0, 0.3411], ["N", 0.6667, 0.1667, 0.3411], ["N", 0.8333, 0.5, 0.3411], ["N", 0.0, 0.8333, 0.3411], ["N", 1.0, 0.3333, 0.3411], ["H", 0.3333, 1.0, 0.3206], ["H", 0.1667, 0.1667, 0.3206], ["H", 0.3333, 0.5, 0.3206], ["H", 0.5, 0.8333, 0.3206], ["H", 0.6667, 0.6667, 0.3206], ["H", 0.6667, 0.1667, 0.3206], ["H", 0.8333, 0.5, 0.3206], ["H", 0.0, 0.8333, 0.3206], ["H", 1.0, 0.3333, 0.3206], ["Ga", 1.0, 0.5093, 0.998], ["Ga", 0.1715, 0.8393, 0.0025], ["Ga", 0.0092, 0.0046, 0.9967], ["Ga", 0.1745, 0.3352, 0.0007], ["Ga", 0.3374, 0.672, 0.0018], ["Ga", 0.3362, 0.17, 0.9994], ["Ga", 0.4983, 0.5013, 0.0005], ["Ga", 0.6704, 0.8357, 0.0006], ["Ga", 0.5034, 0.0058, 0.0002], ["Ga", 0.6641, 0.3365, 0.0017], ["Ga", 0.8307, 0.6728, 0.0019], ["Ga", 0.8343, 0.1687, 0.9987], ["N", 0.1663, 0.667, 0.0128], ["N", 0.3383, 0.0034, 0.0138], ["N", 0.1688, 0.1656, 0.0133], ["N", 0.3353, 0.5049, 0.0138], ["N", 0.5062, 0.8397, 0.0136], ["N", 0.5001, 0.3373, 0.0138], ["N", 0.6655, 0.67, 0.0139], ["N", 0.8397, 0.0039, 0.011], ["N", 0.6701, 0.1712, 0.0132], ["N", 0.8343, 0.5055, 0.0126], ["N", 0.0012, 0.8377, 0.0134], ["N", 0.0034, 0.3397, 0.0102], ["Ga", 0.1661, 0.6661, 0.052], ["Ga", 0.3347, 0.0011, 0.0522], ["Ga", 0.1668, 0.1653, 0.0518], ["Ga", 0.334, 0.5005, 0.0523], ["Ga", 0.5013, 0.8346, 0.0522], ["Ga", 0.4995, 0.3335, 0.0522], ["Ga", 0.6662, 0.667, 0.0524], ["Ga", 0.8352, 0.0007, 0.0509], ["Ga", 0.667, 0.1666, 0.0519], ["Ga", 0.8339, 0.5009, 0.0519], ["Ga", 0.0003, 0.8351, 0.052], ["Ga", 0.0005, 0.3344, 0.0509], ["N", 0.0, 0.5, 0.0648], ["N", 0.1667, 0.8333, 0.0648], ["N", 0.0, 0.0, 0.0648], ["N", 0.1667, 0.3333, 0.0648], ["N", 0.3333, 0.6667, 0.0648], ["N", 0.3333, 0.1667, 0.0648], ["N", 0.5, 0.5, 0.0648], ["N", 0.6667, 0.8333, 0.0648], ["N", 0.5, 0.0, 0.0648], ["N", 0.6667, 0.3333, 0.0648], ["N", 0.8333, 0.6667, 0.0648], ["N", 0.8333, 0.1667, 0.0648], ["Ga", 0.0, 0.5, 0.104], ["Ga", 0.1667, 0.8333, 0.104], ["Ga", 0.0, 0.0, 0.104], ["Ga", 0.1667, 0.3333, 0.104], ["Ga", 0.3333, 0.6667, 0.104], ["Ga", 0.3333, 0.1667, 0.104], ["Ga", 0.5, 0.5, 0.104], ["Ga", 0.6667, 0.8333, 0.104], ["Ga", 0.5, 0.0, 0.104], ["Ga", 0.6667, 0.3333, 0.104], ["Ga", 0.8333, 0.6667, 0.104], ["Ga", 0.8333, 0.1667, 0.104], ["N", 0.1667, 0.6667, 0.1169], ["N", 0.3333, 1.0, 0.1169], ["N", 0.1667, 0.1667, 0.1169], ["N", 0.3333, 0.5, 0.1169], ["N", 0.5, 0.8333, 0.1169], ["N", 0.5, 0.3333, 0.1169], ["N", 0.6667, 0.6667, 0.1169], ["N", 0.8333, 1.0, 0.1169], ["N", 0.6667, 0.1667, 0.1169], ["N", 0.8333, 0.5, 0.1169], ["N", 0.0, 0.8333, 0.1169], ["N", 1.0, 0.3333, 0.1169], ["Ga", 0.1667, 0.6667, 0.156], ["Ga", 0.3333, 1.0, 0.156], ["Ga", 0.1667, 0.1667, 0.156], ["Ga", 0.3333, 0.5, 0.156], ["Ga", 0.5, 0.8333, 0.156], ["Ga", 0.5, 0.3333, 0.156], ["Ga", 0.6667, 0.6667, 0.156], ["Ga", 0.8333, 1.0, 0.156], ["Ga", 0.6667, 0.1667, 0.156], ["Ga", 0.8333, 0.5, 0.156], ["Ga", 0.0, 0.8333, 0.156], ["Ga", 1.0, 0.3333, 0.156], ["N", 0.0, 0.5, 0.1689], ["N", 0.1667, 0.8333, 0.1689], ["N", 0.0, 0.0, 0.1689], ["N", 0.1667, 0.3333, 0.1689], ["N", 0.3333, 0.6667, 0.1689], ["N", 0.3333, 0.1667, 0.1689], ["N", 0.5, 0.5, 0.1689], ["N", 0.6667, 0.8333, 0.1689], ["N", 0.5, 0.0, 0.1689], ["N", 0.6667, 0.3333, 0.1689], ["N", 0.8333, 0.6667, 0.1689], ["N", 0.8333, 0.1667, 0.1689], ["Ga", 0.0, 0.5, 0.2081], ["Ga", 0.1667, 0.8333, 0.2081], ["Ga", 0.0, 0.0, 0.2081], ["Ga", 0.1667, 0.3333, 0.2081], ["Ga", 0.3333, 0.6667, 0.2081], ["Ga", 0.3333, 0.1667, 0.2081], ["Ga", 0.5, 0.5, 0.2081], ["Ga", 0.6667, 0.8333, 0.2081], ["Ga", 0.5, 0.0, 0.2081], ["Ga", 0.6667, 0.3333, 0.2081], ["Ga", 0.8333, 0.6667, 0.2081], ["Ga", 0.8333, 0.1667, 0.2081], ["N", 0.1667, 0.6667, 0.2209], ["N", 0.3333, 1.0, 0.2209], ["N", 0.1667, 0.1667, 0.2209], ["N", 0.3333, 0.5, 0.2209], ["N", 0.5, 0.8333, 0.2209], ["N", 0.5, 0.3333, 0.2209], ["N", 0.6667, 0.6667, 0.2209], ["N", 0.8333, 1.0, 0.2209], ["N", 0.6667, 0.1667, 0.2209], ["N", 0.8333, 0.5, 0.2209], ["N", 0.0, 0.8333, 0.2209], ["N", 1.0, 0.3333, 0.2209], ["H", 0.3333, 1.0, 0.2413], ["H", 0.1667, 0.1667, 0.2413], ["H", 0.3333, 0.5, 0.2413], ["H", 0.5, 0.8333, 0.2413], ["H", 0.6667, 0.6667, 0.2413], ["H", 0.6667, 0.1667, 0.2413], ["H", 0.8333, 0.5, 0.2413], ["H", 0.0, 0.8333, 0.2413], ["H", 1.0, 0.3333, 0.2413], ["O", 0.278, 0.7965, 0.8751], ["Ge", 0.0219, 0.7428, 0.9497], ["O", 0.4536, 0.3703, 0.644], ["Ge", 0.1089, 0.0199, 0.8496], ["Ta", 0.7148, 0.2273, 0.9415], ["Ge", 0.0259, 0.4958, 0.9295], ["Ge", 0.9965, 0.37, 0.7221], ["O", 0.9447, 0.4659, 0.5964], ["O", 0.7973, 0.3691, 0.6764], ["O", 0.4783, 0.8401, 0.6955], ["Ge", 0.9399, 0.4761, 0.7808], ["O", 0.9362, 0.068, 0.7415], ["O", 0.8524, 0.7243, 0.965], ["O", 0.0061, 0.0614, 0.8293], ["O", 0.0624, 0.0252, 0.8821], ["Ge", 0.0639, 0.2052, 0.7603], ["Ge", 0.1326, 0.3282, 0.6302], ["Ta", 0.0553, 0.0298, 0.9211], ["O", 0.4338, 0.4053, 0.8454], ["O", 0.658, 0.8184, 0.9613], ["O", 0.1084, 0.5315, 0.7926], ["O", 0.5428, 0.997, 0.9636], ["O", 0.709, 0.399, 0.6276], ["Ge", 0.3255, 0.2167, 0.629], ["O", 0.4599, 0.2747, 0.7962], ["O", 0.5584, 0.1007, 0.6821], ["O", 0.8964, 0.6091, 0.7822], ["O", 0.9833, 0.2272, 0.7889], ["O", 0.167, 0.1962, 0.641], ["O", 0.5611, 0.3682, 0.6884], ["Ge", 0.5866, 0.3591, 0.7219], ["O", 0.8381, 0.8759, 0.6395], ["O", 0.1243, 0.3463, 0.7385], ["Ge", 0.5064, 0.8335, 0.9517], ["Ge", 0.7154, 0.2192, 0.6968], ["O", 0.3685, 0.4465, 0.7708], ["O", 0.8551, 0.3686, 0.9197], ["O", 0.6442, 0.8391, 0.7425], ["O", 0.3672, 0.5902, 0.8179], ["O", 0.3879, 0.719, 0.7731], ["O", 0.4655, 0.6099, 0.7236], ["Ge", 0.3648, 0.2849, 0.7694], ["Ge", 0.5041, 0.5016, 0.9329], ["O", 0.3476, 0.678, 0.5995], ["Ge", 0.2032, 0.3643, 0.9394], ["O", 0.6933, 0.3376, 0.9651], ["O", 0.8855, 0.8044, 0.7496], ["O", 0.3538, 0.0823, 0.639], ["Ge", 0.7505, 0.2583, 0.8312], ["O", 0.4468, 0.3359, 0.9198], ["Ge", 0.9615, 0.8591, 0.6208], ["O", 0.425, 0.2741, 0.7384], ["O", 0.9933, 0.5819, 0.6468], ["O", 0.5912, 0.2482, 0.841], ["O", 0.6609, 0.2554, 0.7274], ["O", 0.0813, 0.8629, 0.6438], ["O", 0.1112, 0.3224, 0.5962], ["O", 0.9314, 0.4347, 0.7472], ["O", 0.5444, 0.1486, 0.9213], ["Ge", 0.443, 0.2613, 0.8313], ["Ta", 0.3036, 0.6807, 0.8989], ["O", 0.3709, 0.6013, 0.873], ["O", 0.2403, 0.0489, 0.9215], ["Ge", 0.6205, 0.425, 0.6552], ["O", 0.7312, 0.6059, 0.6575], ["O", 0.1125, 0.224, 0.9184], ["O", 0.5155, 0.0093, 0.5992], ["Ge", 0.879, 0.5338, 0.619], ["O", 0.1077, 0.4809, 0.8951], ["Ge", 0.276, 0.6599, 0.801], ["Ta", 0.4855, 0.6302, 0.7609], ["Ge", 0.1729, 0.7669, 0.8462], ["Ge", 0.6597, 0.9974, 0.6107], ["O", 0.1463, 0.3734, 0.8478], ["O", 0.6465, 0.9827, 0.6461], ["O", 0.0387, 0.0219, 0.9602], ["O", 0.3465, 0.238, 0.5949], ["O", 0.974, 0.5655, 0.9599], ["O", 0.0914, 0.4204, 0.9516], ["Ge", 0.3304, 0.4842, 0.8461], ["Ge", 0.2482, 0.905, 0.631], ["O", 0.2803, 0.8003, 0.8179], ["O", 0.6515, 0.6412, 0.9179], ["O", 0.7546, 0.1012, 0.8262], ["O", 0.8473, 0.9383, 0.921], ["O", 0.8765, 0.6835, 0.603], ["O", 0.9915, 0.3122, 0.6494], ["Ge", 0.7789, 0.7797, 0.9373], ["O", 0.795, 0.9322, 0.7903], ["O", 0.6933, 0.5248, 0.7356], ["O", 0.2575, 0.3258, 0.9689], ["O", 0.2751, 0.488, 0.6399], ["O", 0.3616, 0.6941, 0.9658], ["O", 0.1877, 0.1625, 0.7718], ["O", 0.5524, 0.5224, 0.9659], ["O", 0.6585, 0.848, 0.5984], ["Ge", 0.4999, 0.9391, 0.6658], ["O", 0.4115, 0.1652, 0.9676], ["O", 0.6465, 0.6467, 0.778], ["O", 0.0705, 0.4908, 0.6962], ["O", 0.0261, 0.9883, 0.5973], ["O", 0.3343, 0.8426, 0.6518], ["O", 0.0741, 0.847, 0.8438], ["O", 0.8111, 0.1449, 0.6], ["Ge", 0.0396, 0.4341, 0.8619], ["O", 0.0585, 0.5862, 0.8469], ["Ge", 0.8167, 0.9129, 0.7561], ["Ge", 0.9751, 0.4416, 0.6658], ["Ge", 0.5768, 0.7754, 0.7084], ["O", 0.9698, 0.7981, 0.9216], ["O", 0.1988, 0.8392, 0.5991], ["Ge", 0.404, 0.1695, 0.9331], ["O", 0.158, 0.6736, 0.9235], ["O", 0.1714, 0.8537, 0.9662], ["O", 0.8618, 0.2104, 0.7085], ["O", 0.4658, 0.8104, 0.9172], ["O", 0.3493, 0.5148, 0.9247], ["O", 0.29, 0.1145, 0.8422], ["O", 0.8106, 0.3526, 0.8016], ["Ge", 0.4176, 0.5995, 0.6194], ["Ge", 0.7852, 0.635, 0.7617], ["O", 0.5263, 0.6956, 0.6472], ["Ge", 0.8862, 0.0822, 0.8102], ["Ge", 0.6963, 0.743, 0.6557], ["O", 0.5093, 0.5399, 0.6001], ["O", 0.818, 0.169, 0.9618], ["O", 0.7161, 0.7974, 0.6899], ["O", 0.8611, 0.3217, 0.8597]]}, "structure_after_r2scan": {"lattice_angstrom": [[9.567, 5.524, 0.0], [-9.567, 5.524, 0.0], [0.0, 0.0, 49.93]], "sites_fractional": [["Ga", 0.0012, 0.4976, 0.5611], ["Ga", 0.1719, 0.8334, 0.5621], ["Ga", 0.0009, 0.9982, 0.5618], ["Ga", 0.1635, 0.3298, 0.5619], ["Ga", 0.3356, 0.6663, 0.5632], ["Ga", 0.331, 0.1669, 0.561], ["Ga", 0.4981, 0.5009, 0.5637], ["Ga", 0.6662, 0.8341, 0.562], ["Ga", 0.4983, 0.9975, 0.5626], ["Ga", 0.6656, 0.3314, 0.5564], ["Ga", 0.837, 0.6691, 0.562], ["Ga", 0.837, 0.1672, 0.5641], ["N", 0.1682, 0.6649, 0.5493], ["N", 0.3354, 0.0022, 0.5492], ["N", 0.1642, 0.1646, 0.5484], ["N", 0.3317, 0.497, 0.5495], ["N", 0.4992, 0.8325, 0.5485], ["N", 0.5013, 0.3368, 0.549], ["N", 0.6695, 0.6669, 0.5502], ["N", 0.8354, 0.0004, 0.5493], ["N", 0.6676, 0.1658, 0.5492], ["N", 0.8323, 0.5015, 0.5491], ["N", 0.0031, 0.8307, 0.5491], ["N", 0.9968, 0.3309, 0.5485], ["Ga", 0.1678, 0.6667, 0.5104], ["Ga", 0.3339, 0.0002, 0.5102], ["Ga", 0.1656, 0.1665, 0.5099], ["Ga", 0.3327, 0.4997, 0.5106], ["Ga", 0.4996, 0.8328, 0.5102], ["Ga", 0.499, 0.3344, 0.5097], ["Ga", 0.667, 0.667, 0.5107], ["Ga", 0.8338, 0.0004, 0.5105], ["Ga", 0.6671, 0.1647, 0.5099], ["Ga", 0.8344, 0.5017, 0.5095], ["Ga", 0.0008, 0.8334, 0.5101], ["Ga", 0.9992, 0.3321, 0.5101], ["N", 0.0, 0.5, 0.4971], ["N", 0.1667, 0.8333, 0.4971], ["N", 0.0, 0.0, 0.4971], ["N", 0.1667, 0.3333, 0.4971], ["N", 0.3333, 0.6667, 0.4971], ["N", 0.3333, 0.1667, 0.4971], ["N", 0.5, 0.5, 0.4971], ["N", 0.6667, 0.8333, 0.4971], ["N", 0.5, 0.0, 0.4971], ["N", 0.6667, 0.3333, 0.4971], ["N", 0.8333, 0.6667, 0.4971], ["N", 0.8333, 0.1667, 0.4971], ["Ga", 0.0, 0.5, 0.4579], ["Ga", 0.1667, 0.8333, 0.4579], ["Ga", 0.0, 0.0, 0.4579], ["Ga", 0.1667, 0.3333, 0.4579], ["Ga", 0.3333, 0.6667, 0.4579], ["Ga", 0.3333, 0.1667, 0.4579], ["Ga", 0.5, 0.5, 0.4579], ["Ga", 0.6667, 0.8333, 0.4579], ["Ga", 0.5, 0.0, 0.4579], ["Ga", 0.6667, 0.3333, 0.4579], ["Ga", 0.8333, 0.6667, 0.4579], ["Ga", 0.8333, 0.1667, 0.4579], ["N", 0.1667, 0.6667, 0.4451], ["N", 0.3333, 1.0, 0.4451], ["N", 0.1667, 0.1667, 0.4451], ["N", 0.3333, 0.5, 0.4451], ["N", 0.5, 0.8333, 0.4451], ["N", 0.5, 0.3333, 0.4451], ["N", 0.6667, 0.6667, 0.4451], ["N", 0.8333, 1.0, 0.4451], ["N", 0.6667, 0.1667, 0.4451], ["N", 0.8333, 0.5, 0.4451], ["N", 0.0, 0.8333, 0.4451], ["N", 1.0, 0.3333, 0.4451], ["Ga", 0.1667, 0.6667, 0.4059], ["Ga", 0.3333, 1.0, 0.4059], ["Ga", 0.1667, 0.1667, 0.4059], ["Ga", 0.3333, 0.5, 0.4059], ["Ga", 0.5, 0.8333, 0.4059], ["Ga", 0.5, 0.3333, 0.4059], ["Ga", 0.6667, 0.6667, 0.4059], ["Ga", 0.8333, 1.0, 0.4059], ["Ga", 0.6667, 0.1667, 0.4059], ["Ga", 0.8333, 0.5, 0.4059], ["Ga", 0.0, 0.8333, 0.4059], ["Ga", 1.0, 0.3333, 0.4059], ["N", 0.0, 0.5, 0.3931], ["N", 0.1667, 0.8333, 0.3931], ["N", 0.0, 0.0, 0.3931], ["N", 0.1667, 0.3333, 0.3931], ["N", 0.3333, 0.6667, 0.3931], ["N", 0.3333, 0.1667, 0.3931], ["N", 0.5, 0.5, 0.3931], ["N", 0.6667, 0.8333, 0.3931], ["N", 0.5, 0.0, 0.3931], ["N", 0.6667, 0.3333, 0.3931], ["N", 0.8333, 0.6667, 0.3931], ["N", 0.8333, 0.1667, 0.3931], ["Ga", 0.0, 0.5, 0.3539], ["Ga", 0.1667, 0.8333, 0.3539], ["Ga", 0.0, 0.0, 0.3539], ["Ga", 0.1667, 0.3333, 0.3539], ["Ga", 0.3333, 0.6667, 0.3539], ["Ga", 0.3333, 0.1667, 0.3539], ["Ga", 0.5, 0.5, 0.3539], ["Ga", 0.6667, 0.8333, 0.3539], ["Ga", 0.5, 0.0, 0.3539], ["Ga", 0.6667, 0.3333, 0.3539], ["Ga", 0.8333, 0.6667, 0.3539], ["Ga", 0.8333, 0.1667, 0.3539], ["N", 0.1667, 0.6667, 0.3411], ["N", 0.3333, 1.0, 0.3411], ["N", 0.1667, 0.1667, 0.3411], ["N", 0.3333, 0.5, 0.3411], ["N", 0.5, 0.8333, 0.3411], ["N", 0.5, 0.3333, 0.3411], ["N", 0.6667, 0.6667, 0.3411], ["N", 0.8333, 1.0, 0.3411], ["N", 0.6667, 0.1667, 0.3411], ["N", 0.8333, 0.5, 0.3411], ["N", 0.0, 0.8333, 0.3411], ["N", 1.0, 0.3333, 0.3411], ["H", 0.3333, 1.0, 0.3206], ["H", 0.1667, 0.1667, 0.3206], ["H", 0.3333, 0.5, 0.3206], ["H", 0.5, 0.8333, 0.3206], ["H", 0.6667, 0.6667, 0.3206], ["H", 0.6667, 0.1667, 0.3206], ["H", 0.8333, 0.5, 0.3206], ["H", 0.0, 0.8333, 0.3206], ["H", 1.0, 0.3333, 0.3206], ["Ga", 0.9983, 0.5067, 0.9981], ["Ga", 0.1692, 0.8367, 0.0024], ["Ga", 0.007, 0.0016, 0.9963], ["Ga", 0.1721, 0.3322, 0.0005], ["Ga", 0.3331, 0.6676, 0.0022], ["Ga", 0.3337, 0.1673, 0.9995], ["Ga", 0.496, 0.4987, 0.0008], ["Ga", 0.6659, 0.834, 0.0013], ["Ga", 0.4993, 0.0025, 0.0001], ["Ga", 0.6624, 0.3339, 0.0017], ["Ga", 0.8283, 0.6706, 0.0015], ["Ga", 0.8313, 0.1662, 0.9984], ["N", 0.1637, 0.6646, 0.013], ["N", 0.3355, 0.0011, 0.0138], ["N", 0.166, 0.1624, 0.0131], ["N", 0.3328, 0.5012, 0.0138], ["N", 0.502, 0.8368, 0.0136], ["N", 0.4982, 0.3347, 0.0137], ["N", 0.6637, 0.6682, 0.0137], ["N", 0.8374, 0.0016, 0.0107], ["N", 0.6672, 0.168, 0.0129], ["N", 0.8325, 0.5037, 0.0123], ["N", 0.9982, 0.8348, 0.013], ["N", 0.0009, 0.3369, 0.0101], ["Ga", 0.1657, 0.6659, 0.0522], ["Ga", 0.3343, 0.0008, 0.0523], ["Ga", 0.1664, 0.165, 0.0518], ["Ga", 0.3334, 0.4999, 0.0525], ["Ga", 0.5006, 0.8344, 0.0524], ["Ga", 0.4992, 0.3331, 0.0523], ["Ga", 0.6661, 0.6667, 0.0525], ["Ga", 0.8352, 0.0008, 0.051], ["Ga", 0.6665, 0.1662, 0.0519], ["Ga", 0.8337, 0.5007, 0.0519], ["Ga", 0.9998, 0.8347, 0.0519], ["Ga", 0.0001, 0.3341, 0.0509], ["N", 0.0, 0.5, 0.0648], ["N", 0.1667, 0.8333, 0.0648], ["N", 0.0, 0.0, 0.0648], ["N", 0.1667, 0.3333, 0.0648], ["N", 0.3333, 0.6667, 0.0648], ["N", 0.3333, 0.1667, 0.0648], ["N", 0.5, 0.5, 0.0648], ["N", 0.6667, 0.8333, 0.0648], ["N", 0.5, 0.0, 0.0648], ["N", 0.6667, 0.3333, 0.0648], ["N", 0.8333, 0.6667, 0.0648], ["N", 0.8333, 0.1667, 0.0648], ["Ga", 0.0, 0.5, 0.104], ["Ga", 0.1667, 0.8333, 0.104], ["Ga", 0.0, 0.0, 0.104], ["Ga", 0.1667, 0.3333, 0.104], ["Ga", 0.3333, 0.6667, 0.104], ["Ga", 0.3333, 0.1667, 0.104], ["Ga", 0.5, 0.5, 0.104], ["Ga", 0.6667, 0.8333, 0.104], ["Ga", 0.5, 0.0, 0.104], ["Ga", 0.6667, 0.3333, 0.104], ["Ga", 0.8333, 0.6667, 0.104], ["Ga", 0.8333, 0.1667, 0.104], ["N", 0.1667, 0.6667, 0.1169], ["N", 0.3333, 1.0, 0.1169], ["N", 0.1667, 0.1667, 0.1169], ["N", 0.3333, 0.5, 0.1169], ["N", 0.5, 0.8333, 0.1169], ["N", 0.5, 0.3333, 0.1169], ["N", 0.6667, 0.6667, 0.1169], ["N", 0.8333, 1.0, 0.1169], ["N", 0.6667, 0.1667, 0.1169], ["N", 0.8333, 0.5, 0.1169], ["N", 0.0, 0.8333, 0.1169], ["N", 1.0, 0.3333, 0.1169], ["Ga", 0.1667, 0.6667, 0.156], ["Ga", 0.3333, 1.0, 0.156], ["Ga", 0.1667, 0.1667, 0.156], ["Ga", 0.3333, 0.5, 0.156], ["Ga", 0.5, 0.8333, 0.156], ["Ga", 0.5, 0.3333, 0.156], ["Ga", 0.6667, 0.6667, 0.156], ["Ga", 0.8333, 1.0, 0.156], ["Ga", 0.6667, 0.1667, 0.156], ["Ga", 0.8333, 0.5, 0.156], ["Ga", 0.0, 0.8333, 0.156], ["Ga", 1.0, 0.3333, 0.156], ["N", 0.0, 0.5, 0.1689], ["N", 0.1667, 0.8333, 0.1689], ["N", 0.0, 0.0, 0.1689], ["N", 0.1667, 0.3333, 0.1689], ["N", 0.3333, 0.6667, 0.1689], ["N", 0.3333, 0.1667, 0.1689], ["N", 0.5, 0.5, 0.1689], ["N", 0.6667, 0.8333, 0.1689], ["N", 0.5, 0.0, 0.1689], ["N", 0.6667, 0.3333, 0.1689], ["N", 0.8333, 0.6667, 0.1689], ["N", 0.8333, 0.1667, 0.1689], ["Ga", 0.0, 0.5, 0.2081], ["Ga", 0.1667, 0.8333, 0.2081], ["Ga", 0.0, 0.0, 0.2081], ["Ga", 0.1667, 0.3333, 0.2081], ["Ga", 0.3333, 0.6667, 0.2081], ["Ga", 0.3333, 0.1667, 0.2081], ["Ga", 0.5, 0.5, 0.2081], ["Ga", 0.6667, 0.8333, 0.2081], ["Ga", 0.5, 0.0, 0.2081], ["Ga", 0.6667, 0.3333, 0.2081], ["Ga", 0.8333, 0.6667, 0.2081], ["Ga", 0.8333, 0.1667, 0.2081], ["N", 0.1667, 0.6667, 0.2209], ["N", 0.3333, 1.0, 0.2209], ["N", 0.1667, 0.1667, 0.2209], ["N", 0.3333, 0.5, 0.2209], ["N", 0.5, 0.8333, 0.2209], ["N", 0.5, 0.3333, 0.2209], ["N", 0.6667, 0.6667, 0.2209], ["N", 0.8333, 1.0, 0.2209], ["N", 0.6667, 0.1667, 0.2209], ["N", 0.8333, 0.5, 0.2209], ["N", 0.0, 0.8333, 0.2209], ["N", 1.0, 0.3333, 0.2209], ["H", 0.3333, 1.0, 0.2413], ["H", 0.1667, 0.1667, 0.2413], ["H", 0.3333, 0.5, 0.2413], ["H", 0.5, 0.8333, 0.2413], ["H", 0.6667, 0.6667, 0.2413], ["H", 0.6667, 0.1667, 0.2413], ["H", 0.8333, 0.5, 0.2413], ["H", 0.0, 0.8333, 0.2413], ["H", 1.0, 0.3333, 0.2413], ["O", 0.268, 0.7624, 0.8735], ["Ge", 0.0159, 0.7391, 0.9497], ["O", 0.4583, 0.3469, 0.6433], ["Ge", 0.0833, 0.9812, 0.8493], ["Ta", 0.7055, 0.2224, 0.9414], ["Ge", 0.016, 0.4855, 0.9294], ["Ge", 0.9587, 0.3331, 0.7227], ["O", 0.9633, 0.4741, 0.5965], ["O", 0.763, 0.325, 0.6718], ["O", 0.4678, 0.8081, 0.694], ["Ge", 0.9108, 0.439, 0.7817], ["O", 0.9048, 0.0355, 0.7421], ["O", 0.8423, 0.7156, 0.9633], ["O", 0.9718, 0.0002, 0.8271], ["O", 0.0437, 0.0072, 0.8811], ["Ge", 0.0371, 0.1725, 0.7603], ["Ge", 0.1326, 0.3137, 0.6302], ["Ta", 0.0458, 0.006, 0.9203], ["O", 0.4012, 0.3626, 0.8435], ["O", 0.6444, 0.8148, 0.962], ["O", 0.0843, 0.497, 0.7898], ["O", 0.5263, 0.9873, 0.963], ["O", 0.7086, 0.3869, 0.6237], ["Ge", 0.3232, 0.1965, 0.629], ["O", 0.433, 0.2373, 0.7948], ["O", 0.5243, 0.0618, 0.6829], ["O", 0.8649, 0.5694, 0.7853], ["O", 0.9656, 0.192, 0.7905], ["O", 0.1675, 0.1824, 0.6413], ["O", 0.5628, 0.3766, 0.6884], ["Ge", 0.5711, 0.3433, 0.7213], ["O", 0.835, 0.8608, 0.6414], ["O", 0.0897, 0.3129, 0.7386], ["Ge", 0.4873, 0.8233, 0.9512], ["Ge", 0.684, 0.1849, 0.6954], ["O", 0.3415, 0.4132, 0.7705], ["O", 0.8428, 0.3651, 0.9194], ["O", 0.6206, 0.7977, 0.742], ["O", 0.3323, 0.5499, 0.8179], ["O", 0.3626, 0.6852, 0.7732], ["O", 0.4391, 0.5728, 0.7235], ["Ge", 0.3409, 0.2534, 0.768], ["Ge", 0.4851, 0.4884, 0.9333], ["O", 0.3484, 0.6683, 0.5994], ["Ge", 0.1815, 0.3417, 0.9389], ["O", 0.6827, 0.3323, 0.9648], ["O", 0.8657, 0.7773, 0.7547], ["O", 0.3473, 0.0595, 0.6393], ["Ge", 0.7263, 0.2245, 0.8327], ["O", 0.4381, 0.3278, 0.9194], ["Ge", 0.956, 0.8485, 0.6208], ["O", 0.407, 0.2541, 0.7369], ["O", 0.9778, 0.5586, 0.648], ["O", 0.5622, 0.2089, 0.8402], ["O", 0.6383, 0.233, 0.7255], ["O", 0.0747, 0.8425, 0.6429], ["O", 0.1091, 0.3073, 0.5964], ["O", 0.8909, 0.3919, 0.7483], ["O", 0.5372, 0.1433, 0.9207], ["Ge", 0.4144, 0.221, 0.8298], ["Ta", 0.2967, 0.6529, 0.8986], ["O", 0.351, 0.561, 0.8727], ["O", 0.2376, 0.0435, 0.9194], ["Ge", 0.6263, 0.403, 0.654], ["O", 0.7345, 0.5862, 0.6544], ["O", 0.0979, 0.2026, 0.9175], ["O", 0.5102, 0.9967, 0.599], ["Ge", 0.8794, 0.5268, 0.618], ["O", 0.0897, 0.4586, 0.8949], ["Ge", 0.2473, 0.6244, 0.8006], ["Ta", 0.4607, 0.598, 0.7609], ["Ge", 0.1555, 0.7339, 0.8461], ["Ge", 0.6568, 0.9899, 0.6108], ["O", 0.1154, 0.3319, 0.8486], ["O", 0.6395, 0.9731, 0.6463], ["O", 0.0329, 0.0081, 0.9596], ["O", 0.3401, 0.2155, 0.5952], ["O", 0.9706, 0.5614, 0.9593], ["O", 0.0701, 0.3978, 0.951], ["Ge", 0.2996, 0.4429, 0.8458], ["Ge", 0.2413, 0.8845, 0.63], ["O", 0.2529, 0.7683, 0.8164], ["O", 0.6302, 0.6314, 0.9182], ["O", 0.7395, 0.0717, 0.8297], ["O", 0.8371, 0.9137, 0.9208], ["O", 0.8733, 0.6757, 0.6024], ["O", 0.9898, 0.2936, 0.6499], ["Ge", 0.7459, 0.7656, 0.9397], ["O", 0.7522, 0.9057, 0.7903], ["O", 0.6766, 0.5025, 0.7376], ["O", 0.2466, 0.3162, 0.9682], ["O", 0.2758, 0.4729, 0.6398], ["O", 0.3497, 0.681, 0.9659], ["O", 0.1642, 0.1293, 0.7689], ["O", 0.5419, 0.5213, 0.9657], ["O", 0.6612, 0.8434, 0.5984], ["Ge", 0.4855, 0.909, 0.6647], ["O", 0.3999, 0.1575, 0.967], ["O", 0.6165, 0.612, 0.78], ["O", 0.0265, 0.458, 0.6974], ["O", 0.0159, 0.9789, 0.5977], ["O", 0.3226, 0.8131, 0.65], ["O", 0.0505, 0.8076, 0.847], ["O", 0.8057, 0.141, 0.6001], ["Ge", 0.0166, 0.4028, 0.8626], ["O", 0.0469, 0.5518, 0.8446], ["Ge", 0.7886, 0.8809, 0.7573], ["Ge", 0.9513, 0.4106, 0.665], ["Ge", 0.5561, 0.7336, 0.7073], ["O", 0.9941, 0.7949, 0.9193], ["O", 0.1942, 0.8255, 0.5979], ["Ge", 0.3962, 0.1621, 0.9327], ["O", 0.1617, 0.6547, 0.9232], ["O", 0.1683, 0.8433, 0.9662], ["O", 0.8298, 0.1762, 0.7073], ["O", 0.4598, 0.7915, 0.9166], ["O", 0.3282, 0.4965, 0.9245], ["O", 0.2617, 0.0709, 0.8396], ["O", 0.7863, 0.3099, 0.8023], ["Ge", 0.4156, 0.5864, 0.6189], ["Ge", 0.7599, 0.6051, 0.765], ["O", 0.5266, 0.6819, 0.6467], ["Ge", 0.8603, 0.0464, 0.8111], ["Ge", 0.6932, 0.7185, 0.6556], ["O", 0.5048, 0.5243, 0.5998], ["O", 0.8049, 0.1593, 0.9616], ["O", 0.7, 0.7536, 0.6908], ["O", 0.8358, 0.3002, 0.8609]]}, "definitions": "The barrier for holes is the channel's valence edge less the insulator's, and that for electrons is the insulator's conduction edge less the channel's. By our own rule, the glass's valence edge passes over one filled level for every 20 anions, which in oxides usually puts it 0.2 to 0.7 eV under the highest, and with nitrogen can put it further. Its conduction edge passes over up to as many empty levels that are spread over fewer than ten atoms.", "run_times": ["r²SCAN and HSE06 on the channel's crystal (4 atoms): 11 s on 16 vCPUs (Intel Xeon).", "melt, quench and vibrations of the glass with PET-MAD, 6 runs (113 atoms): 2,566 to 3,112 s each on 4 vCPUs (AMD EPYC).", "r²SCAN relaxation of the glass in the DFT code, 6 runs (113 atoms): 136 to 574 s each on 16 vCPUs (AMD EPYC, Intel Xeon).", "levels of the glass in the DFT code, once with HSE06 and twice with dielectric-dependent PBE0, 6 runs (113 atoms): 417 to 1,131 s each on 16 vCPUs (AMD EPYC, Intel Xeon).", "melt and quench of the insulator on the channel with PET-MAD, 10 runs (296 atoms): 985 to 4,367 s each on 16 vCPUs (AMD EPYC, Intel Xeon).", "r²SCAN relaxation of the stack in the DFT code, 10 runs (386 atoms): 603 to 1,067 s each on 16 vCPUs (Intel Xeon)."]}